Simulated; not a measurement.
{"formula": "CaAg2Zn3", "space_group": "P6/mmm", "property": "optical response and colour of a metal", "method": {"name": "r²SCAN", "program": "dft", "known_error": "In our tests on 21 metals, its reflectance near 633 nm missed the measured one by 4 percentage points in the median, but by 19 to 28 in copper, TiN and AuAl₂, and in an earlier test by 38 in VN."}, "notes": ["The spectrum is that of independent particles, without local fields or spin–orbit coupling. The free electrons' damping isn't calculated, but taken as 0.1 eV. The transitions between bands are smeared by 0.1 eV, and their lifetimes, which would smooth peaks and dips, are left out.", "A reflectance is a flat surface's at normal incidence, and the colour is that of its mirror reflection in daylight. They and ε are means over polarisations. The film is free-standing and has that mean ε, and the sunlight is AM1.5G. The sphere is far smaller than the wavelength, and a value for a range is a mean over photon energy. The dip is the lowest clear local minimum from 390 to 750 nm, and its place is only rough.", "r²SCAN puts the filled d bands of Ag too high, so any transitions from them begin too low, in a true metal by some tenths of an eV.", "The lowest plasmon is taken as the first energy at which ε₁ rises through zero with an ε₂ under 2, or under 5 if that zero is sharp. The strongest peak of energy loss can lie far higher. Over 8 eV ε₁ often grazes zero, so the plasmon can be many eV wide, and another zero could have counted. Its energy hasn't been tested against measurement."], "structure": {"cell": {"a": 5.37, "c": 4.426}, "sites": [["Ca", "1a", 0, 0, 0], ["Ag", "2c", "1/3", "2/3", 0], ["Zn", "3g", 0.5, 0, 0.5]], "relaxed_in": "r²SCAN", "starting_structure": "a calculated one from the Alexandria database"}, "values": {"unscreened_plasma_energy_of_free_electrons_eV": 6.73, "least_unscreened_plasma_energy_over_polarisations_eV": 6.26, "polarisation_of_plasmon_and_onset": "along c", "lowest_plasmon_eV": 9.56, "interband_onset_eV": null, "reflectance_percent": {"450 nm": 56, "550 nm": 74, "633 nm": 77, "650 nm": 78}, "permittivity_at_633_nm": {"ε1": -13, "ε2": 8.1}, "dip_in_reflectance": {"wavelength_nm": 420, "reflectance_percent": 47}, "interband_ε2": {"0.5 eV": 89, "0.75 eV": 51, "1 eV": 25, "1.25 eV": 15, "1.5 eV": 10, "2 eV": 7.5, "3 eV": 7.0, "5 eV": 5.7}, "plasmonic_quality_−ε1/ε2_at_633_nm": 1.6, "colour_CIELAB": {"L*": 88, "a*": -4, "b*": 13, "C*": 14}, "sunlight_absorbed_by_an_opaque_piece_percent": 22, "daylight_through_a_10_nm_film_percent": 40, "width_of_hyperbolic_range_eV": 0.0, "absorption_of_a_small_sphere_in_water_um2_per_um3": {"400 to 700 nm": 30, "700 to 1350 nm": 2.3}, "mean_interband_ε2_from_800_to_2500_nm": 34}, "ground_state": {"method": "r²SCAN", "program": "dft", "energy_above_hull_meV_per_atom": 0, "magnetic_order": "none"}, "notes_on_the_results": {"notes": ["The free electrons' plasma energy is 6.73 eV (6.3 across c and 7.6 along c). The plasmon is given for light polarised along c, where the crystal conducts best. With the transitions between bands, the lowest plasmon lies at 9.56 eV, where that polarisation's ε₁ rises through zero and ε₂, with the free electrons' part, is 1.2.", "Up to 8 eV, the mean ε₂ of the transitions between bands has local peaks of 7.5 at 3.1 eV and 5.9 at 4.8 eV. For light polarised along c, the ε₂ of the transitions between bands is already over 1 at 0.3 eV, the lowest energy that is looked at, so no onset is given. A clear window, in which it stays under 1 just above the plasmon, is looked for only where the plasmon lies under 5 eV.", "At 633 nm, depending on the polarisation, it reflects 79% across c and 72% along c, a contrast of 7 points.", "Between 0.5 and 5 eV, a small sphere of it in water absorbs with its most prominent peak at 3.64 eV, where its cross-section for each volume is 81 μm² per μm³ and ε is −2.8 + 3.8i for the polarisation that absorbs most. The sphere's plasmon needs ε₁ near −3.5 and a small ε₂."]}, "run_times": {"this_property": ["r²SCAN single point with independent-particle optics (6 atoms, 640 k-points, 38 empty bands): 11 min on 4 vCPUs (AMD EPYC)."]}}